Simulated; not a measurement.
{"formula": "Ba2ZnMoO6", "space_group": "Fm-3m", "property": "elastic stiffness", "method": {"name": "r²SCAN, from the stresses under strains of about 1% with the atoms relaxed, at 0 K", "program": "dft", "known_error": "In our tests of r²SCAN on semiconductors and insulators without moments, the bulk modulus was typically 6% from the measured one (167 crystals), and the shear modulus 4%, mostly too high (57)."}, "notes": ["The constants are the independent ones, in Voigt's notation.", "The first three moduli are a polycrystal's, as Hill's means of Reuss's and Voigt's bounds, and they give the sound speeds and the Debye temperature. The hydrostatic bulk modulus is a single crystal's, in the limit of zero pressure. The minimum conductivity is Cahill's estimate of what vibrations alone would carry in the same solid fully disordered, at high temperature, and isn't the crystal's.", "An elastically stable crystal can still have unstable vibrations.", "The remaining notes are on the crystal's structure and ground state.", "The gap in r²SCAN is typically 20 to 30% too narrow, by our tests."], "values": {"bulk_modulus_GPa": 141, "shear_modulus_GPa": 62.9, "young_modulus_GPa": 164, "poisson_ratio": 0.31, "elastically_stable": true, "elastic_constants_GPa": {"C11": 191, "C12": 116, "C44": 88.8}, "density_g_per_cm3": 6.62, "hydrostatic_bulk_modulus_GPa": 141, "bulk_modulus_bounds_GPa": [141, 141], "shear_modulus_bounds_GPa": [57.5, 68.4], "universal_anisotropy_index": 0.94, "bulk_over_shear_modulus": 2.24, "young_moduli_along_x_y_z_GPa": [104, 104, 104], "linear_compressibilities_along_x_y_z_per_TPa": [2.36, 2.36, 2.36], "longitudinal_sound_speed_km_per_s": 5.83, "transverse_sound_speed_km_per_s": 3.08, "mean_sound_speed_km_per_s": 3.45, "debye_temperature_K": 433, "minimum_lattice_thermal_conductivity_W_per_m_K": 1.2}, "structure": {"cell": {"a": 8.111}, "sites": [["Ba", "8c", 0.25, 0.25, 0.25], ["Zn", "4a", 0, 0, 0], ["Mo", "4b", 0.5, 0.5, 0.5], ["O", "24e", 0.2626, 0, 0]], "relaxed_in": "r²SCAN", "starting_structure": "a calculated one from the Materials Cloud three-dimensional crystals database, as copied in the data set Massive Atomic Diversity"}, "ground_state": {"method": "r²SCAN", "program": "dft", "energy_above_hull_meV_per_atom": 0, "magnetic_order": "none"}, "run_times": {"this_property": ["r²SCAN relaxation in a fixed cell for the elastic constants, 2 runs (10 atoms, 5×5×5 k-mesh): 18 s (6 steps) and 49 s (5 steps) on 4 vCPUs (AMD EPYC)."]}}